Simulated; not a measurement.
{"formula": "RhPS", "space_group": "P2_13", "property": "electronic permittivity and Born charges", "method": {"name": "HSE06 perturbation theory, with the ions held, on the structure from r²SCAN", "program": "dft", "known_error": "In our tests of HSE06 on 19 crystals without moments, the electronic permittivity was typically 2% from the measured one, and at worst 35% too low."}, "notes": ["The indices and the reflectance, at normal incidence, hold well below the gap and above the vibrations, and the polarisability is by Clausius and Mossotti's relation.", "Tensors have x along a and y in the plane of a and b, and a Born tensor is that of the atom at its site's listed position, with a row for each direction of the field.", "The structure's stability wasn't tested in HSE06.", "The remaining notes are on the crystal's structure and ground state.", "The gap in r²SCAN is typically 20 to 30% too narrow, by our tests."], "structure": {"cell": {"a": 5.664}, "sites": [["Rh", "4a", 0.0065, 0.0065, 0.0065], ["P", "4a", 0.6097, 0.6097, 0.6097], ["S", "4a", 0.39, 0.39, 0.39]], "relaxed_in": "r²SCAN", "starting_structure": "a calculated one from the Materials Project"}, "values": {"electronic_permittivity": 13.8, "refractive_index": 3.72, "principal_refractive_indices": [3.719, 3.719, 3.719], "birefringence": 0.0, "reflectance_below_the_gap": 0.332, "electronic_polarisability_Å3_per_formula_unit": 8.79, "electronic_permittivity_tensor": [[13.8, 0, 0], [0, 13.8, 0], [0, 0, 13.8]], "born_charges_e": [{"site": "Rh", "mean": -2.25, "tensor": [[-2.25, -0.49, -0.57], [-0.57, -2.25, -0.49], [-0.49, -0.57, -2.25]]}, {"site": "P", "mean": 2.52, "tensor": [[2.52, 0.28, 0.43], [0.43, 2.52, 0.28], [0.28, 0.43, 2.52]]}, {"site": "S", "mean": -0.27, "tensor": [[-0.27, 0.58, -0.01], [-0.01, -0.27, 0.58], [0.58, -0.01, -0.27]]}]}, "ground_state": {"method": "r²SCAN", "program": "dft", "energy_above_hull_meV_per_atom": 17, "magnetic_order": "none"}, "notes_on_the_results": {"notes": ["The remaining notes are on the crystal's structure and ground state.", "The crystal lies 17 meV per atom above another structure of this formula, one from Alexandria in space group Pca2_1."]}, "run_times": {"this_property": ["HSE06 single point (12 atoms, 32 k-points): 13 s on 16 vCPUs (AMD EPYC).", "HSE06 DFPT permittivity and Born charges with their ground state (12 atoms, 32 k-points, further k-points of its own for the field's response): 50 s on 16 vCPUs (AMD EPYC).", "Together these used 17 vCPU-minutes."]}}